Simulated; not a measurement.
{"formula": "LaSbS2Br2", "space_group": "P2_1/c", "property": "the gap and the moments in HISS, a hybrid with two range separations", "method": {"name": "a middle-range hybrid, starting from the crystal as relaxed in r²SCAN+rVV10", "program": "dft", "run_in": "HISS", "in_general": "HISS has exact exchange only at middle range (Lucero et al., 2012). Spin–orbit coupling and zero-point motion are left out. Allowing for those, in our tests it usually beat HSE06 in main-group semiconductors above 1.5 eV (tetrahedral ones mostly within 0.3), copper and silver halides, and wide-gap ionic crystals, though there it stays too narrow. Narrower gaps were too wide, and transition-metal oxides' by up to 3 eV. The DFT code gives the levels and the moments, and our own scripts find the band edges among them.", "caveats": ["The authors of HISS fitted its three parameters partly to the band gaps of a small set of solids, and this crystal may have been among them."]}, "notes": ["The DFT code calculated the crystal as relaxed in r²SCAN+rVV10, with no atom moved, in HISS, which has exact exchange only at middle range, on PBE: at most 36%, where two electrons are 0.8 Å apart, and none where they meet or are far apart."], "structure": {"cell": {"a": 8.796, "b": 9.226, "c": 17.235, "beta": 104.43}, "sites": [["La", "4e", 0.1125, 0.1307, 0.2354], ["La", "4e", 0.3775, 0.6239, 0.256], ["Sb", "4e", 0.2277, 0.6584, 0.9462], ["Sb", "4e", 0.2328, 0.0464, 0.9569], ["S", "4e", 0.0287, 0.6498, 0.4492], ["S", "4e", 0.1613, 0.6699, 0.8017], ["S", "4e", 0.1644, 0.0703, 0.8121], ["S", "4e", 0.4262, 0.6481, 0.4483], ["Br", "4e", 0.0532, 0.617, 0.1261], ["Br", "4e", 0.3375, 0.5668, 0.6573], ["Br", "4e", 0.3419, 0.1801, 0.6647], ["Br", "4e", 0.4223, 0.1208, 0.3685]], "relaxed_in": "r²SCAN+rVV10", "starting_structure": "a measured one from the Crystallography Open Database"}, "values": {"band_gap_by_HISS_in_eV": 3.35, "excess_of_the_least_direct_gap_over_the_band_gap_by_HISS_in_eV": 0.05}, "notes_on_the_results": {"notes": ["Band gap (HISS): 3.35 eV, indirect, from the zone-boundary point k = (0.5, 0, 0) to a point near k = (0.27, 0, −0.56). At their nearest, the two edges' k-points lie 0.21 Å⁻¹ apart. The least direct gap is 3.40 eV, at a point near k = (0.39, 0, −0.61). r²SCAN+rVV10's own gap is 2.45 eV, from a point near k = (0.47, 0.21, 0.14) to a point near k = (0.27, 0, −0.56), and its least direct gap is 2.49 eV. Here k is in the reciprocal axes of the conventional cell."]}, "run_times": {"this_calculation": ["HISS single point with band energies (48 atoms, 4 k-points, bands at 9 k-points): 20 min on 32 vCPUs (AMD EPYC)."]}}